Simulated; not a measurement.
{"formula": "AgCuInF6", "space_group": "C2/c", "property": "magnetic ground state among collinear orders", "method": {"name": "r²SCAN+U (U = 3 eV on Cu)", "program": "dft", "known_error": "It can choose the wrong order, or give one to a crystal that really has none, and on three antiferromagnets of divalent Cu in our tests, r²SCAN with a U made the strongest coupling 1.3 to 1.9 times the measured one. Its competing phases and elements may have used one too. Put on one zero, their energies agreed within 0.13 meV per atom in nine of ten, but about one magnetic run in fifty ended in another state."}, "notes": ["The moments are spins alone, and a site's is that within a sphere whose radius is about 0.4 of its atom's shortest bond.", "A label such as F3 counts that element's sites, in the structure's order.", "In our tests on five chlorides and bromides, the gap in r²SCAN with a U was up to 1.5 eV too narrow. We have tested no fluoride, whose gap may be several eV too narrow.", "Where Cu is beyond divalent, the gap and the moments can be false: r²SCAN with a U gave both to LaCuO₃, whose films are paramagnetic metals (Wang et al., arXiv:2504.07369, 2025).", "With a U, an order of the d orbitals can distort a crystal far more than it really does."], "caution": "Some of these results are doubtful; see the notes after them.", "values": {"magnetic_order": "antiferromagnetic", "kind_of_order_is_decided_in_this_method": false, "net_moment_μB_per_formula_unit": 0.0, "site_moments_μB": {"Cu": [0.81, -0.81], "F3": [0.05, -0.05]}, "list_of_orders": [{"order": "the ground state's order (spins opposed in none of the Cu–Cu pairs at 5.39 Å, all at 5.88 Å and all at 5.99 Å)", "energy_meV_per_magnetic_atom": -0.3}, {"order": "spins opposed in all of the Cu–Cu pairs at 5.39 Å, all at 5.88 Å and half at 5.99 Å", "energy_meV_per_magnetic_atom": -0.2}, {"order": "spins opposed in all of the Cu–Cu pairs at 5.39 Å, half at 5.88 Å and none at 5.99 Å", "energy_meV_per_magnetic_atom": -0.2}, {"order": "spins opposed in all of the Cu–Cu pairs at 5.39 Å, half at 5.88 Å and all at 5.99 Å", "energy_meV_per_magnetic_atom": -0.2}, {"order": "parallel spins", "energy_meV_per_magnetic_atom": 0}]}, "structure": {"cell": {"a": 5.39, "b": 9.693, "c": 10.038, "beta": 90.73}, "sites": [["Ag", "4a", 0, 0, 0], ["Cu", "4e", 0, 0.3314, 0.25], ["In", "4e", 0, 0.6627, 0.25], ["F", "8f", 0.1371, 0.4992, 0.14], ["F", "8f", 0.1797, 0.1831, 0.1356], ["F", "8f", 0.2, 0.1815, 0.6481]], "relaxed_in": "r²SCAN+U (U = 3 eV on Cu)", "starting_structure": "a calculated one from the Alexandria database"}, "ground_state": {"method": "r²SCAN+U", "program": "dft", "energy_above_hull_meV_per_atom": 47}, "notes_on_the_results": {"notes": ["By their coarse meshes of k-points, the list's energies can be several meV off.", "The lowest orders that were compared lie within 1 meV per magnetic atom of each other, so in this method the crystal would order only below about 10 K, if at all, unless other pairs of spins couple more strongly.", "The crystal's relaxation began in space group P-31c with 18 atoms in the primitive cell, and didn't keep that symmetry.", "The magnetic order is undecided, since the lowest states are too close to rank with confidence. One of them has a net moment of 1.0 μB per formula unit, and the values are for another. Spins are parallel out to 5.55 Å, and opposed in all of the Cu–Cu pairs at 5.88 Å and in all at 5.94 Å. The spins form alternating (001) layers, 5.0 Å apart.", "This is the lowest state found from 11 collinear starts. The list's distances and energies, per Cu, are from rougher runs with fewer k-points, on the structure relaxed from parallel spins. With the full k-points, and relaxed only where that promised a gain, this state lies 0.3 meV per Cu below parallel spins. Relaxing this order promised next to no gain, so its structure is the one to which the parallel start relaxed. The gap depends on the order: in r²SCAN+U and on the same k-points, another state, with a net moment of 1.0 μB per formula unit, has a gap that is 0.09 eV narrower. The list leaves out further states, from −0.2 up.", "The electrons with a U may settle in several states, and this is the lowest that a search found in this cell. The orbitals with a U have less symmetry than the starting structure, and the atoms were free to follow. A run that starts from free atoms' orbitals, with high parallel spins, ends instead in a metal. That lies 51 meV per atom above the lowest state that a search of the orbitals finds, with both on a starting guess that a learned potential had relaxed and DFT hadn't."]}}